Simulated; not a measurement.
{"formula": "K5LiBi2", "space_group": "P6_3/mmc", "property": "orbital make-up of the electronic states", "method": {"name": "r²SCAN+rVV10, with Löwdin's projections of the states", "program": "our DFT code", "known_error": "In our tests on 61 crystals, our DFT code and VASP agreed within 0.05 eV on a centre and 1 point on a share nine times in ten, but another choice of orbitals often changes a share by 10 to 60% of itself, and typically moves a centre by 0.1 eV, or by 0.3 for an early metal's d and 0.7 for a metal's p."}, "notes": ["Our DFT code projects the states on free atoms' orbitals, made orthogonal by Löwdin's method, and our own script averages over energy, so counts and shares are approximate.", "A shell's centre is the mean energy of the middle 80% of its filled states, over all its element's atoms, and its marks are the means around their 10% and 90% points. Its count includes its share of the bonds, so a formally empty shell has one too.", "Energies are from the valence-band top, and states are counted down to −17 eV. A shell may have gaps between its marks, so its centre is a mean and needn't be a level. Weight in a distant band can pull a mark far out, and the centre too.", "The shares of the highest filled and the lowest empty state are means over any states that are degenerate with them. Those within 0.3 eV can differ, since a flatter band nearby can outweigh that state.", "These states are calculated without spin–orbit coupling, which would split Bi 6p, and could mix or swap the make-up of the band edges.", "The remaining notes are on the crystal's structure and ground state.", "The ground state's two gaps alone don't show whether spin–orbit coupling has inverted the bands.", "Without spin–orbit coupling, the gap in r²SCAN+rVV10 of a compound of Pb, Bi or Po can be far wider than the real one, as it is in PbTe and Bi₂Te₃.", "With spin–orbit coupling a gap in r²SCAN+rVV10 is usually too narrow, unless the bands are inverted, so it needn't be nearer the real one than the gap without."], "caution": "Some of these results are doubtful; see the notes after them.", "structure": {"cell": {"a": 6.117, "c": 20.677}, "sites": [["K", "2c", "1/3", "2/3", 0.25], ["K", "4e", 0, 0, 0.1349], ["K", "4f", "1/3", "2/3", 0.0517], ["Li", "2d", "1/3", "2/3", 0.75], ["Bi", "4f", "1/3", "2/3", 0.6218]], "relaxed_in": "r²SCAN+rVV10", "starting_structure": "a calculated one from the Alexandria database"}, "values": {"filled_shells": {"K 3p": {"electrons_per_atom": 6.0, "centre_eV": -14.79, "lower_mark_eV": -15.4, "upper_mark_eV": -14.6}, "Bi 6s": {"electrons_per_atom": 1.8, "centre_eV": -9.15, "lower_mark_eV": -9.2, "upper_mark_eV": -9.1}, "Bi 6p": {"electrons_per_atom": 4.7, "centre_eV": -0.5, "lower_mark_eV": -1.1, "upper_mark_eV": -0.1}}, "shares_within_0.3_eV_of_the_valence_band_top_percent": {"Bi 6p": 92, "the rest": 8}, "shares_within_0.3_eV_of_the_conduction_band_bottom_percent": {"Bi 6s": 16, "Bi 6p": 16, "the rest": 68}, "shares_of_the_highest_filled_state_percent": {"Bi 6p": 95, "the rest": 5}, "shares_of_the_lowest_empty_state_percent": {"Bi 6s": 19, "Bi 6p": 2, "the rest": 79}}, "ground_state": {"method": "r²SCAN+rVV10", "program": "our DFT code", "energy_above_hull_meV_per_atom": 23, "magnetic_order": "none"}, "notes_on_the_results": {"notes": ["The highest energy at which K 3p holds most of the states is −14.55 eV, and the next band begins 5.30 eV above that.", "The rest of the states lies in shells that aren't named, such as most elements' outer s, or in no orbital, as between the atoms. At the conduction-band bottom it is so large that the named shells are a poor description. Most metals' empty p shells aren't projected on, so their neighbours' counts and shares take in part of that weight."]}, "run_times": {"this_property": ["Our DFT code, r²SCAN+rVV10 single point with density of states (16 atoms, 108 k-points, 363-point k-mesh for the density of states): 46 s on 16 vCPUs (Intel Xeon)."]}}